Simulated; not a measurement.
{"step": "Ru(CO)5* → Ru(CO)4* + CO*", "covered_by": "CH3CH(CH2)CH3*, 5 in the cell, or 3.1 a nm²", "abbreviations": {"CH3CH(CH2)CH3": "isobutyl, C4H9"}, "face": "RuAl(100)", "about": "Part of a network of reactions for the thermal atomic layer deposition of RuAl on itself. The slab was cut from the crystal at rev-vdW-DF2's lattice (a = 2.993 Å), and is 8.8 Å thick, with its lowest 57% of atoms held and Al outermost. In rev-vdW-DF2 it had the lowest surface energy of 8 endings of 5 low-index faces that aren't polar, each in its smallest cell, at chemical potentials midway between those of the film's equilibria with its two neighbouring solids. In rev-vdW-DF2's tests of this slab with Cl, CO and an adatom, a finer k-mesh than the energies' moved an energy of adsorption by up to 0.02 eV (0.9%), a wider cell (where the site was the same) by 0.02 eV (0.9%), and more held layers by 0.02 eV (1.2%), where the percentages are of those energies' mean size.", "method": "Plane-wave PAW DFT in our DFT code. rev-vdW-DF2 made the structures and vibrations, from starts that learned potentials proposed, and r²SCAN+rVV10, optB88-vdW and RPBE are single points on those structures. optB88-vdW is close kin to rev-vdW-DF2, so their agreement shows little. RPBE has no dispersion, so it binds large fragments too weakly, to the slab and to each other. A star marks what is adsorbed. Energies are electronic, with no zero-point energy unless they say so. PET-MAD ran with D3 dispersion. The slab is Al72Ru54, with its lowest 72 atoms held, in a cell of 1.61 nm² by 27.5 Å, with a dipole correction. Its k-mesh is 2×2 shifted for structures and 3×3 for energies, which are extrapolated from a Gaussian smearing of 0.2 eV. Each energy had a search for lower electronic states. rev-vdW-DF2's also tested for a magnet, and the other methods have spin only where it found one. In a bond or a structure the slab's atoms are marked (s) and the layer's (l), and z is from the slab's highest atom under the layer alone. Atoms count as bonded within 1.22 times the sum of their covalent radii plus 0.1 Å, and hollows of different stacking aren't told apart. Wavenumbers are with the slab held still, so by the reduced mass the stretch of a bond to one of its atoms is too low, by up to about half where that atom is much the lighter. The layer is held still too, so the stretch of a heavy atom's bond to one of its light atoms can be several times too low. The layer's copies are spectators, and whatever the equation names is added to them. Every structure has that same count, which stay whole on the slab but are arranged anew, and its energy is taken against the layer alone, as its own search arranged it, which needn't be the lowest way. What is added can squeeze the spectators into the rest of a small cell, which can cost more than on a wide face at this coverage. Only a metal atom that is added, bare or in a complex, may bond to spectators, and not if one of its ligands is their like. Any other bond to one counts as another species, and so as another step. Whether such a layer would form, or last at a process's temperature, isn't tested here. Each reactant and product is at its lowest found, in a cell of its own with the whole layer. But Ru(CO)5* was sought by landing the free molecule, so a lower form may lie behind a barrier. A path may pass through such a form, and the values still count from the given one.", "the_layer_alone_in_rev-vdW-DF2": {"copies_by_their_bonds": {"C to 1 Al": 5}}, "search": "The learned potential PET-MAD began 18 scans and 40 guesses with the bonds half made, tried tops in 96 further arrangements of the spectators, and refined the lowest. DFT tried 3 of its lowest paths, and a lower one may exist. Moves between sites, of the spectators too, are taken to be faster than the step.", "known_errors": ["Against 15 barriers of small molecules on Ru, Rh, Ir and NiAl, derived from measurements (three are those of functionals that match molecular beams, one of them RPBE), the mean absolute error was 0.41 eV (46% of the mean size) in rev-vdW-DF2, 0.50 (55%) in r²SCAN+rVV10, 0.35 (39%) in optB88-vdW and 0.16 (18%) in RPBE. On average rev-vdW-DF2 put the 7 from the gas 0.56 eV (77%) too low, the 5 splittings on the surface 0.29 eV (31%) too low and the 3 recombinations 0.28 eV (22%) too high. In rev-vdW-DF2, 29 differences between them of over 0.2 eV (0.87 on average) were 58% off, and 86% had the right sign. So rev-vdW-DF2 missed our pass mark (0.2 eV and 25%, with differences under 50% off and 85% right in sign). RPBE met it. Trends between faces are barely tested. No measured case had a halogen, a precursor or a large ligand, or was on Mo or a silicide.", "In all 26 whole reactions that were checked against tabulated enthalpies (of metal halides, carbonyls and RuO₄), all four methods put the way from the gaseous precursor to the film too far uphill, by a mean 1.6 to 1.9 eV a molecule (47% to 57% of the mean size). Their spread doesn't show this error, and how it's shared among the steps is unknown.", "That check is of clean faces. Among spectators only two values were checked, water's binding among O on Ru and CO's barrier to burning among O on Rh (with 0.44 of a layer, against the measured 0.5), and the mean absolute error was 0.18 eV (20% of the mean size) in rev-vdW-DF2, 0.33 (37%) in r²SCAN+rVV10, 0.18 (21%) in optB88-vdW and 0.27 (30%) in RPBE. These are too few for a pass.", "A lower arrangement may exist. A fragment that is no step's reactant has seldom had such a start.", "Of 161 random states and tops on covered faces, a search twice as long from another seed found one lower by over 0.1 eV for 29 (18%), by 1.12 eV at most, and only a higher one for 25. It found one for 1 of the 2 that had none.", "In 14 random cases with no spin in the narrower cells, VASP's r²SCAN+rVV10 gave the saddles' heights over their two ends within 0.008 eV of this program's on average (1.0% of their mean size), and 0.04 eV at worst."], "outcome": "The top is a saddle that was converged on DFT's forces, with a negative curvature along its mode. DFT relaxations from its two sides gave the structures before and after it. Those could stop at 0.05 eV/Å, so either may be a shelf and no true minimum.", "top_above_the_reactants_eV": {"covered": {"rev-vdW-DF2": 0.88, "r²SCAN+rVV10": 0.97, "optB88-vdW": 0.8, "RPBE": 0.84, "range": "0.17 eV, 19% of their mean size (0.17 eV without RPBE)"}, "clean": {"rev-vdW-DF2": 0.28, "r²SCAN+rVV10": 0.5, "optB88-vdW": 0.13, "RPBE": -0.24}}, "top_above_the_free_molecule_eV": {"covered": {"rev-vdW-DF2": -0.83, "r²SCAN+rVV10": -0.93, "optB88-vdW": -1.04, "RPBE": 1.76, "range": "2.80 eV, 246% of their mean size (0.21 eV without RPBE)", "signs": "differ, but only by RPBE's"}, "clean": {"rev-vdW-DF2": -1.9, "r²SCAN+rVV10": -1.81, "optB88-vdW": -2.03, "RPBE": -0.65}}, "rise_of_the_top_from_the_clean_face_eV": {"rev-vdW-DF2": 1.07, "r²SCAN+rVV10": 0.88, "optB88-vdW": 0.99, "RPBE": 2.41, "range": "1.53 eV, 114% of their mean size (0.19 eV without RPBE)", "signs": "agree"}, "entrance": "PET-MAD pressed the molecule through the layer onto the slab and lifted it off in several ways, and DFT relaxed only the highest point of the lowest one or two, with the height of its centre held and springs that keep its bonds from stretching far, which can raise it. A point whose layer then moved by over 0.8 Å is passed over, so the easiest way in may be lower. It lay 6.9 Å from the slab, and at 0.03 eV against the free molecule in rev-vdW-DF2. So no clear barrier over the gas was seen, but the potential may hide one further in. The layer moved by up to 0.7 Å in that relaxation, so a point further in may lie higher.", "rates": {"about": "By transition-state theory, at kT/h over the highest in free energy of the top and the two sides, with no tunnelling, diffusion or count of equivalent paths. Where two fragments meet, a constant is per site, and is to be multiplied by both coverages. The adsorbate's atoms vibrate harmonically on a rigid slab, with imaginary modes and those under 50 cm⁻¹ raised to that, which understates the entropy of what is loosely bound. They leave out the layer's own vibrations and the entropy of its arrangements. The products apart have no energy here, so no rise to them is counted.", "°C": [200, 300, 400], "forward": {"rev-vdW-DF2_zero_point_change_to_the_top_eV": -0.03, "rev-vdW-DF2_prefactor_over_the_top_at_300_°C_per_s": "1.7e+13", "log10_rate_constant_per_s": {"rev-vdW-DF2": [4.1, 5.8, 6.9], "r²SCAN+rVV10": [3.1, 4.9, 6.2], "optB88-vdW": [5.0, 6.5, 7.6], "RPBE": [4.5, 6.1, 7.2], "range": [1.9, 1.6, 1.4], "range_without_RPBE": [1.9, 1.6, 1.4]}}, "from_the_gas": {"about": "Of an ideal gas that is trapped at every collision, and then either leaves or takes this step, on 15 sites a nm². It assumes a free way to where the path begins, which may be a ready hole in the layer, so the real chance may be orders of magnitude lower.", "collisions_per_site_and_s_at_10_Pa": [5200.0, 4700.0, 4400.0], "log10_chance_per_collision_if_the_way_in_is_free": {"rev-vdW-DF2": [0.0, -0.2, -0.8], "r²SCAN+rVV10": [0.0, 0.0, -0.3], "optB88-vdW": [0.0, 0.0, -0.1], "RPBE": [-25.7, -22.4, -20.1], "range": [25.7, 22.4, 20.0], "range_without_RPBE": [0.0, 0.2, 0.7]}}}, "in_rev-vdW-DF2": {"apart": {"Ru(CO)5*": "Ru to 2 Al; C to 4 Al and 1 Ru (×2); O to 2 Al (×2)"}, "along_the_path": {"before": {"eV_against_the_top_on_the_structures_mesh": -0.5, "parting_Ru1–C10_Å": 2.22, "bonded": "Ru to 1 Al; C to 1 Al (×2); O to 1 Al (×3); C to 4 Al and 1 Ru"}, "top": {"eV_against_the_top_on_the_structures_mesh": 0.0, "parting_Ru1–C10_Å": 2.74, "bonded": "Ru to 1 Al; C to 1 Al; O to 1 Al (×3); C to 3 Al and 1 Ru"}, "after": {"eV_against_the_top_on_the_structures_mesh": -0.47, "parting_Ru1–C10_Å": 3.8, "bonded": "Ru to 1 Al; C to 1 Al; O to 1 Al (×2); C to 2 Al and 1 Ru"}}, "at_the_top": {"bonds_to_the_slab_Å": {"Ru1–Al(s)": [2.73], "C4–Al(s)": [2.28], "O5–Al(s)": [2.03], "O9–Al(s)": [2.09], "C10–Ru(s)": [1.98], "C10–Al(s)": [2.31, 2.33, 2.52], "O11–Al(s)": [1.92]}, "own_bonds_Å": {"Ru1–C2": 1.95, "C2–O3": 1.15, "Ru1–C4": 1.9, "C4–O5": 1.23, "Ru1–C6": 1.9, "C6–O7": 1.15, "Ru1–C8": 1.91, "C8–O9": 1.21, "C10–O11": 1.29}, "bader_charge_e": -2.67, "bader_charges_e": {"Ru1": 0.6, "C2": 0.94, "O3": -1.11, "C4": 0.32, "O5": -1.28, "C6": 0.95, "O7": -1.11, "C8": 0.6, "O9": -1.3, "C10": -0.03, "O11": -1.27}, "work_function_eV": {"the_layer_alone": 3.88, "with_it": 4.45}, "wavenumbers_cm-1": "65i 46 63 75 80 90 109 133 160 165 184 216 256 302 306 324 359 378 414 418 428 439 457 464 494 499 520 538 1223 1541 1611 1977 2011", "to_the_nearest_spectators_Å": ["O3–H(l) 2.57", "O5–H(l) 2.60", "C6–H(l) 2.66"], "structure_Å": "Ru1 0.00 0.00 2.43; C2 -0.53 1.37 3.70; O3 -0.82 2.14 4.51; C4 -1.54 -0.95 1.83; O5 -2.40 -1.82 1.76; C6 0.44 -1.29 3.75; O7 0.74 -2.02 4.59; C8 1.86 0.12 1.98; O9 3.03 -0.13 1.80; C10 -0.58 2.00 0.65; O11 -0.71 3.06 1.38; Al(s) -0.66 -0.37 -0.20; Al(s) -2.80 -2.31 -0.16; Al(s) 3.53 -0.24 -0.23; Ru(s) -0.70 1.87 -1.32; Al(s) -0.73 4.15 -0.20; Al(s) 1.55 1.85 -0.27; H(l) -2.11 4.15 3.56; H(l) -4.74 -2.73 2.42; H(l) -0.37 -3.40 2.35"}}, "notes": ["Where a top lies below the reactants or the products, the barrier is only the rise to the higher of those.", "In RPBE the reactant lies above the free molecule at this structure, so barriers and rates from that state mean little there."], "run_times": ["a search for a fragment's layers with the learned potential PET-MAD (269 atoms): 10,760 s on 16 vCPUs (AMD EPYC).", "anneals by molecular dynamics, and relaxations with a learned potential, and not DFT (191 atoms): 39 s on one shared H100.", "relaxations with a learned potential, and not DFT (191 atoms): 1 s on one shared H100.", "rev-vdW-DF2 relaxation of a slab in our DFT code, 4 runs (191 atoms): 204 to 556 s each on 16 vCPUs (AMD EPYC, Intel Xeon).", "rev-vdW-DF2 single point on a slab in our DFT code, with a search for lower electronic states, 2 runs (191 atoms): 74 to 336 s each on 16 vCPUs (AMD EPYC, Intel Xeon).", "a search for a fragment's poses with the learned potential PET-MAD (137 atoms): 2,208 s on 16 vCPUs (AMD EPYC).", "a search for a step's saddles with the learned potential PET-MAD, 2 runs (137 to 202 atoms): 2,144 to 5,144 s each on 16 vCPUs (AMD EPYC).", "a search for a fragment's poses among spectators with the learned potential PET-MAD (202 atoms): 3,318 s on 16 vCPUs (AMD EPYC).", "rev-vdW-DF2 search for a saddle and its ends in our DFT code, with the learned potential PET-MAD choosing the steps (202 atoms): 6,091 s on 16 vCPUs (AMD EPYC).", "r²SCAN+rVV10 single point on a slab in our DFT code, with a search for lower electronic states (191 atoms): 309 s on 16 vCPUs (AMD EPYC).", "optB88-vdW single point on a slab in our DFT code, with a search for lower electronic states (191 atoms): 104 s on 16 vCPUs (AMD EPYC).", "RPBE single point on a slab in our DFT code, with a search for lower electronic states (191 atoms): 139 s on 16 vCPUs (Intel Xeon).", "rev-vdW-DF2 single point on a slab in our DFT code, with a search for lower electronic states (202 atoms): 165 s on 32 vCPUs (AMD EPYC).", "r²SCAN+rVV10 single point on a slab in our DFT code, with a search for lower electronic states (202 atoms): 156 s on 32 vCPUs (AMD EPYC).", "optB88-vdW single point on a slab in our DFT code, with a search for lower electronic states (202 atoms): 52 s on 32 vCPUs (AMD EPYC).", "RPBE single point on a slab in our DFT code, with a search for lower electronic states (202 atoms): 53 s on 32 vCPUs (AMD EPYC).", "rev-vdW-DF2 force constants of an adsorbate by finite differences in our DFT code, 2 runs (202 atoms): 1,308 to 1,506 s each on 16 vCPUs (Intel Xeon)."]}